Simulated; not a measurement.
{"formula": "SbI3", "space_group": "R-3", "property": "Mössbauer parameters", "of": {"nucleus": "121Sb"}, "method": {"name": "r²SCAN+rVV10", "program": "dft", "known_error": "In our tests its isomer shifts missed 16 measured ones by 0.5 mm/s on average, and its quadrupole couplings missed 83 measured ones of various elements, three of them Sb's, by 10% in the median."}, "notes": ["The parameters are for atoms at rest. Velocities are for the γ ray of 37.13 keV. The coupling is eQVzz, for the ground level's tabulated quadrupole moment Q of −543 mb (Stone, IAEA, INDC(NDS)-0833, 2021).", "The isomer shift is against InSb, from the density at the nucleus by a straight line that is fitted to the measured shifts of 16 sites. In our tests that line put InSb itself at +0.47 mm/s, and not at zero. How well it ranks similar crystals hasn't been tested.", "Spin–orbit coupling is left out, which can move the gradients at and beside Sb and I. In our tests it moved some heavy elements' by next to nothing, and Bi's in Bi₂Se₃ by over half.", "The remaining notes are on the crystal's structure and ground state.", "The gap of a halide in r²SCAN+rVV10 is typically 25 to 35% too narrow, by our tests.", "With spin–orbit coupling a gap in r²SCAN+rVV10 is usually too narrow, so it needn't be nearer the real one than the gap without."], "values": {"sites": {"Sb": {"isomer_shift_mm_per_s": -8.44, "quadrupole_coupling_mm_per_s": -0.16, "Vzz_1e21_V_per_m2": 0.36, "asymmetry": 0, "Vzz_axis": "along c"}}}, "structure": {"cell": {"a": 7.424, "c": 20.703}, "sites": [["Sb", "6c", 0, 0, 0.1683], ["I", "18f", 0.0058, 0.3366, 0.919]], "relaxed_in": "r²SCAN+rVV10", "starting_structure": "a measured one from the Crystallography Open Database"}, "measured": ["The measured isomer shift of its Sb atoms is −7.67 mm/s, against InSb, by Mössbauer spectroscopy (quoted by Ravenek et al., Chemical Physics, 1983)."], "ground_state": {"method": "r²SCAN+rVV10", "program": "dft", "energy_above_hull_meV_per_atom": 0, "magnetic_order": "none"}, "notes_on_the_results": {"notes": ["By Löwdin's projections, Sb's valence shell holds 1.98 s and 2.43 p electrons, of which the p orbital along the axis of Vzz holds 0.80 electrons, and the two across it 0.81 each on average. These counts move charge from anions to cations, so they compare only between sites with like neighbours, and to about 0.03 electron. In our tests an imbalance of under 0.2 electron followed the gradient poorly. In a few test crystals an s electron was worth about −19 mm/s of shift, and a p electron +1."]}, "run_times": {"this_property": ["r²SCAN+rVV10 single point with electric field gradients (8 atoms, 5×5×5 k-mesh): 21 s on 4 vCPUs (AMD EPYC).", "r²SCAN+rVV10 single point (8 atoms, 5×5×5 k-mesh): 27 s on 4 vCPUs (AMD EPYC).", "Together these used 3.2 vCPU-minutes."]}}